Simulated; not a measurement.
{"formula": "Sc3Au2Zn9", "space_group": "Immm", "property": "electric field gradients and quadrupole couplings", "method": {"name": "r²SCAN", "program": "dft", "known_error": "These runs use's own PAW data, which differ from the ground state's."}, "notes": ["The gradients are for atoms at rest. Vzz is the tensor's principal value of largest size. A coupling is the size of eQVzz/h, for the isotope's tabulated quadrupole moment Q (Stone, IAEA, INDC(NDS)-0833, 2021). A site's number counts its element's sites in the structure's order.", "Spin–orbit coupling is left out, which can move the gradients at and beside Au. In our tests it moved some heavy elements' by next to nothing, and Bi's in Bi₂Se₃ by over half."], "caution": "Some of these results are doubtful; see the notes after them.", "values": {"sites": {"Sc1": {"Vzz_1e21_V_per_m2": -3.83, "asymmetry": 0.81, "isotope": "45Sc", "quadrupole_coupling_size_MHz": 20.4, "highest_NQR_line_MHz": 4.06}, "Sc2": {"Vzz_1e21_V_per_m2": -2.52, "asymmetry": 0.14, "isotope": "45Sc", "quadrupole_coupling_size_MHz": 13.4, "highest_NQR_line_MHz": 2.86}, "Au": {"Vzz_1e21_V_per_m2": -2.48, "asymmetry": 0.43, "Vzz_axis": "along a", "isotope": "197Au", "quadrupole_coupling_size_MHz": 32.8, "highest_NQR_line_MHz": 16.9}, "Zn1": {"Vzz_1e21_V_per_m2": -4.3, "asymmetry": 0.89, "isotope": "67Zn", "quadrupole_coupling_size_MHz": 12.7, "highest_NQR_line_MHz": 3.41}, "Zn2": {"Vzz_1e21_V_per_m2": 4.43, "asymmetry": 0.37, "isotope": "67Zn", "quadrupole_coupling_size_MHz": 13.1, "highest_NQR_line_MHz": 3.83}, "Zn3": {"Vzz_1e21_V_per_m2": 4.12, "asymmetry": 0.45, "isotope": "67Zn", "quadrupole_coupling_size_MHz": 12.2, "highest_NQR_line_MHz": 3.52}}}, "structure": {"cell": {"a": 4.22, "b": 9.506, "c": 11.583}, "sites": [["Sc", "2a", 0, 0, 0], ["Sc", "4i", 0, 0, 0.2876], ["Au", "4h", 0, 0.165, 0.5], ["Zn", "2d", 0.5, 0, 0.5], ["Zn", "8l", 0, 0.2723, 0.1461], ["Zn", "8l", 0, 0.373, 0.3528]], "relaxed_in": "r²SCAN", "starting_structure": "a calculated one from the Alexandria database"}, "ground_state": {"method": "r²SCAN", "program": "dft", "energy_above_hull_meV_per_atom": 50, "magnetic_order": "none"}, "notes_on_the_results": {"notes": ["At Au, a coarser mesh of k-points changes the gradient by 13%.", "By Löwdin's projections in the DFT code, Au's d orbitals hold 9.73 electrons, and dxy + dx²−y² − (dxz + dyz)/2 − dz² is −0.02, with z along the axis of Vzz. These counts move charge from anions to cations, so they compare only between sites with like neighbours, and to about 0.03 electron. A positive imbalance makes Vzz more positive, but uneven p orbitals, which aren't counted, often outweigh it.", "The gradient at Au is less sure than the known error says. Those of linear gold(I) were 11 to 38% too small, and those of square-planar gold(III) up to 1.9 mm/s off, most of all where the measured one is near zero.", "At Sc1, Sc2, Zn1, Zn2 and Zn3, a coarser mesh of k-points may change the gradient by up to a quarter, or by 0.04 × 10²¹ V/m² where it is small.", "Where the asymmetry is near 1, Vzz's sign and axis say little.", "The remaining notes are on the crystal's structure and ground state.", "Started from a learned potential's guess instead, DFT relaxes the crystal into another form, with space group Immm and 16.45 Å³ per atom, which is 10 meV per atom lower, and which the energy above the hull doesn't count."]}, "run_times": {"this_property": ["r²SCAN single point with electric field gradients (14 atoms, 864 k-points): 86 s on 4 vCPUs (Intel Xeon).", "r²SCAN single point with electric field gradients on a coarser k-mesh as a check (14 atoms, 432 k-points): 1.8 min on 4 vCPUs (Intel Xeon).", "r²SCAN single point (14 atoms, 432 k-points): 26 s on 16 vCPUs (Intel Xeon).", "Together these used 20 vCPU-minutes."]}}